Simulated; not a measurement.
{"formula": "CdAu2F8", "space_group": "P4/mcc", "property": "infrared spectrum", "method": {"name": "r²SCAN, from the harmonic vibrations at Γ and the Born charges", "program": "dft", "known_error": "In our tests of r²SCAN on 200 measured infrared and Raman lines of 41 crystals, half of the frequencies were within 1.6% and nine in ten within 7%, soft ones worst, but no intensity was compared with a measurement."}, "notes": ["By symmetry, the optical modes are 3A1g + 3B1g + 3B2g + 7Eg, seen in Raman spectra alone; 4A2u + 10Eu, seen in infrared spectra alone; and 4A1u + 4A2g + 4B1u + 4B2u, seen in neither.", "Only a few kinds of bond are examined in naming a mode's motion, so it may also stretch others.", "The lines are at their harmonic, transverse frequencies. Stability away from Γ wasn't calculated. Intensities are areas, averaged over directions and for a mole of the formula as it's written. A relative one has the largest as 100, and is null where symmetry forbids the line. Brackets give the direction of the field that is absorbed. Only the main shares of the kinetic energy are given.", "The values leave out spin–orbit coupling.", "The remaining notes are on the crystal's structure and ground state.", "In our tests on compounds of Rh, Ir, Pd, Pt or Au with oxygen or a halogen, the gap in r²SCAN was typically 30 to 50% narrower than HSE06's, which may itself be too wide.", "With spin–orbit coupling a gap in r²SCAN is usually too narrow, so it needn't be nearer the real one than the gap without."], "caution": "Some of these results are doubtful; see the notes after them.", "values": {"infrared_active_lines": 14, "strongest_line_cm-1": 564, "its_intensity_km_per_mol": 680, "total_intensity_km_per_mol": 1977, "highest_polar_longitudinal_frequency_cm-1": 632, "lines": [{"frequency_cm-1": 47, "symmetry": "Eg", "relative_intensity": null, "raman_active": true, "kinetic_energy": "F 70%, Cd 30%", "motion": "turns AuF₄ groups"}, {"frequency_cm-1": 52, "symmetry": "Eu (⊥ c)", "relative_intensity": 0, "raman_active": false, "kinetic_energy": "Au 78%, F 22%", "motion": "shifts AuF₄ groups"}, {"frequency_cm-1": 54, "symmetry": "B1u", "relative_intensity": null, "raman_active": false, "kinetic_energy": "Au 73%, F 27%", "motion": "shifts AuF₄ groups"}, {"frequency_cm-1": 64, "symmetry": "B2u", "relative_intensity": null, "raman_active": false, "kinetic_energy": "Au 70%, F 30%", "motion": "shifts AuF₄ groups"}, {"frequency_cm-1": 81, "symmetry": "Eu (⊥ c)", "relative_intensity": 2, "raman_active": false, "kinetic_energy": "Au 70%, Cd 16%", "motion": "shifts AuF₄ groups"}, {"frequency_cm-1": 84, "symmetry": "A1u", "relative_intensity": null, "raman_active": false, "kinetic_energy": "Au 75%, F 25%", "motion": "shifts AuF₄ groups"}, {"frequency_cm-1": 89, "symmetry": "Eg", "relative_intensity": null, "raman_active": true, "kinetic_energy": "F 92%", "motion": "turns AuF₄ groups"}, {"frequency_cm-1": 97, "symmetry": "Eu (⊥ c)", "relative_intensity": 2, "raman_active": false, "kinetic_energy": "Au 84%, F 16%", "motion": "shifts AuF₄ groups"}, {"frequency_cm-1": 118, "symmetry": "A2g", "relative_intensity": null, "raman_active": false, "kinetic_energy": "Cd 74%, F 26%"}, {"frequency_cm-1": 121, "symmetry": "Eg", "relative_intensity": null, "raman_active": true, "kinetic_energy": "F 65%, Cd 35%", "motion": "turns AuF₄ groups"}, {"frequency_cm-1": 125, "symmetry": "A2u (∥ c)", "relative_intensity": 12, "raman_active": false, "kinetic_energy": "Cd 77%"}, {"frequency_cm-1": 143, "symmetry": "Eu (⊥ c)", "relative_intensity": 7, "raman_active": false, "kinetic_energy": "Cd 59%, Au 34%"}, {"frequency_cm-1": 149, "symmetry": "B2g", "relative_intensity": null, "raman_active": true, "kinetic_energy": "F 100%", "motion": "turns AuF₄ groups"}, {"frequency_cm-1": 154, "symmetry": "B1g", "relative_intensity": null, "raman_active": true, "kinetic_energy": "F 100%", "motion": "turns AuF₄ groups"}, {"frequency_cm-1": 179, "symmetry": "Eg", "relative_intensity": null, "raman_active": true, "kinetic_energy": "F 100%", "motion": "turns AuF₄ groups"}, {"frequency_cm-1": 212, "symmetry": "A2g", "relative_intensity": null, "raman_active": false, "kinetic_energy": "F 100%", "motion": "bends AuF₄ groups"}, {"frequency_cm-1": 216, "symmetry": "B2u", "relative_intensity": null, "raman_active": false, "kinetic_energy": "F 90%", "motion": "bends AuF₄ groups"}, {"frequency_cm-1": 217, "symmetry": "B2g", "relative_intensity": null, "raman_active": true, "kinetic_energy": "F 100%", "motion": "bends AuF₄ groups"}, {"frequency_cm-1": 222, "symmetry": "Eg", "relative_intensity": null, "raman_active": true, "kinetic_energy": "F 74%, Cd 26%", "motion": "turns AuF₄ groups"}, {"frequency_cm-1": 223, "symmetry": "B1u", "relative_intensity": null, "raman_active": false, "kinetic_energy": "F 93%", "motion": "bends AuF₄ groups"}, {"frequency_cm-1": 227, "symmetry": "A1g", "relative_intensity": null, "raman_active": true, "kinetic_energy": "F 100%", "motion": "bends AuF₄ groups"}, {"frequency_cm-1": 228, "symmetry": "A2u (∥ c)", "relative_intensity": 3, "raman_active": false, "kinetic_energy": "F 91%", "motion": "bends AuF₄ groups"}, {"frequency_cm-1": 229, "symmetry": "A1g", "relative_intensity": null, "raman_active": true, "kinetic_energy": "F 100%", "motion": "turns AuF₄ groups"}, {"frequency_cm-1": 233, "symmetry": "A2g", "relative_intensity": null, "raman_active": false, "kinetic_energy": "F 75%, Cd 25%", "motion": "turns AuF₄ groups"}, {"frequency_cm-1": 239, "symmetry": "B1g", "relative_intensity": null, "raman_active": true, "kinetic_energy": "F 100%", "motion": "bends AuF₄ groups"}, {"frequency_cm-1": 243, "symmetry": "Eu (⊥ c)", "relative_intensity": 7, "raman_active": false, "kinetic_energy": "F 89%", "motion": "bends AuF₄ groups"}, {"frequency_cm-1": 245, "symmetry": "A1u", "relative_intensity": null, "raman_active": false, "kinetic_energy": "F 94%", "motion": "bends AuF₄ groups"}, {"frequency_cm-1": 248, "symmetry": "Eu (⊥ c)", "relative_intensity": 11, "raman_active": false, "kinetic_energy": "F 89%", "motion": "bends AuF₄ groups"}, {"frequency_cm-1": 258, "symmetry": "B2u", "relative_intensity": null, "raman_active": false, "kinetic_energy": "F 95%", "motion": "bends AuF₄ groups"}, {"frequency_cm-1": 272, "symmetry": "B1u", "relative_intensity": null, "raman_active": false, "kinetic_energy": "F 96%", "motion": "bends AuF₄ groups"}, {"frequency_cm-1": 276, "symmetry": "Eu (⊥ c)", "relative_intensity": 3, "raman_active": false, "kinetic_energy": "F 89%", "motion": "bends AuF₄ groups"}, {"frequency_cm-1": 283, "symmetry": "A2u (∥ c)", "relative_intensity": 4, "raman_active": false, "kinetic_energy": "F 92%", "motion": "bends AuF₄ groups"}, {"frequency_cm-1": 290, "symmetry": "A1u", "relative_intensity": null, "raman_active": false, "kinetic_energy": "F 96%", "motion": "bends AuF₄ groups"}, {"frequency_cm-1": 297, "symmetry": "Eu (⊥ c)", "relative_intensity": 18, "raman_active": false, "kinetic_energy": "F 85%", "motion": "bends AuF₄ groups"}, {"frequency_cm-1": 538, "symmetry": "Eg", "relative_intensity": null, "raman_active": true, "kinetic_energy": "F 100%", "motion": "stretches Au–F antisymmetrically"}, {"frequency_cm-1": 558, "symmetry": "Eg", "relative_intensity": null, "raman_active": true, "kinetic_energy": "F 100%", "motion": "stretches Au–F antisymmetrically"}, {"frequency_cm-1": 563, "symmetry": "B1u", "relative_intensity": null, "raman_active": false, "kinetic_energy": "F 83%, Au 17%", "motion": "stretches Au–F antisymmetrically"}, {"frequency_cm-1": 564, "symmetry": "Eu (⊥ c)", "relative_intensity": 100, "raman_active": false, "kinetic_energy": "F 82%, Au 18%", "motion": "stretches Au–F antisymmetrically"}, {"frequency_cm-1": 573, "symmetry": "A2u (∥ c)", "relative_intensity": 97, "raman_active": false, "kinetic_energy": "F 83%, Au 17%", "motion": "stretches Au–F antisymmetrically"}, {"frequency_cm-1": 574, "symmetry": "B2u", "relative_intensity": null, "raman_active": false, "kinetic_energy": "F 85%, Au 15%", "motion": "stretches Au–F antisymmetrically"}, {"frequency_cm-1": 575, "symmetry": "B1g", "relative_intensity": null, "raman_active": true, "kinetic_energy": "F 100%", "motion": "stretches Au–F symmetrically"}, {"frequency_cm-1": 579, "symmetry": "A2g", "relative_intensity": null, "raman_active": false, "kinetic_energy": "F 99%", "motion": "stretches Au–F symmetrically"}, {"frequency_cm-1": 582, "symmetry": "B2g", "relative_intensity": null, "raman_active": true, "kinetic_energy": "F 100%", "motion": "stretches Au–F symmetrically"}, {"frequency_cm-1": 590, "symmetry": "A1g", "relative_intensity": null, "raman_active": true, "kinetic_energy": "F 100%", "motion": "stretches Au–F symmetrically"}, {"frequency_cm-1": 592, "symmetry": "Eu (⊥ c)", "relative_intensity": 25, "raman_active": false, "kinetic_energy": "F 84%, Au 16%", "motion": "stretches Au–F antisymmetrically"}, {"frequency_cm-1": 642, "symmetry": "A1u", "relative_intensity": null, "raman_active": false, "kinetic_energy": "F 85%", "motion": "stretches Au–F antisymmetrically"}]}, "structure": {"cell": {"a": 5.755, "c": 10.317}, "sites": [["Cd", "2a", 0, 0, 0.25], ["Au", "4e", 0, 0.5, 0], ["F", "16n", 0.1468, 0.3073, 0.1302]], "relaxed_in": "r²SCAN", "starting_structure": "a measured one from the Crystallography Open Database"}, "ground_state": {"method": "r²SCAN", "program": "dft", "energy_above_hull_meV_per_atom": 0, "magnetic_order": "none"}, "notes_on_the_results": {"notes": ["The second strongest line, at 573 cm⁻¹, is 97% as strong as the strongest, so a small error could make them change places.", "The Born charges, as means over directions and each element's atoms, are 2.78 for Cd, 2.35 for Au and −0.94 for F. A line's dipole needn't follow from the mean Born charges, since their principal values run from 1.22 to 3.21 for Au and from −1.84 to −0.42 for F.", "The remaining notes are on the crystal's structure and ground state.", "Learned potentials relaxed some other structures of this formula and put them higher, and DFT didn't calculate them, so one may still be lower."]}, "run_times": {"this_property": ["r²SCAN DFPT Γ-point phonons, permittivity and Born charges with their ground state (22 atoms, 75 k-points, further k-points of its own for the field's response): 88 s on 16 vCPUs (AMD EPYC)."]}}